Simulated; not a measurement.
{"material": "Nb₂AlC on GaAs(110)", "family": "metallic compounds on III–V and II–VI semiconductors", "design": {"semiconductor": "GaAs", "face": "(110)", "contact": "Nb2AlC"}, "name": "Nb₂AlC on GaAs(110)", "semiconductor": "GaAs", "semiconductor_face": "(110)", "contact": "Nb2AlC", "contact_structure": "MAX phase", "contact_space_group": "P6_3/mmc", "spin": "none, so any magnetic order is left out", "terminating_element": null, "segregated_element": null, "method": "Periodic cells of alternating semiconductor and contact, each with two interfaces and its own orientation of the contact, which takes the strain. The learned potential PET-MAD chose each cell's endings and arrangement. Our DFT code then relaxed all but the semiconductor's middle in r²SCAN (PAW, 480 eV). A barrier joins r²SCAN's Fermi level to the bulk's HSE06 band edges through the electrostatic potential in that middle, with spin–orbit coupling in the valence edge. It and the interface energy are means of the cell's two interfaces. The interface energy is against the bulk semiconductor and the strained contact, whose strain energy is the learned potential's, at the chemical potentials given, which are in the middle of any range that is left free, and against the pure element for any added atoms. That with no reservoir has each cell at the potentials that favour it least, of those that the two crystals allow. A relaxation has settled once its forces are under 0.12 eV/Å and the next step promises under 0.03 eV, or once they are under 0.35 eV/Å and two steps have gained under 0.03 eV.", "check_against_measurements": {"summary": "This method failed its comparison with measurements on such contacts. Against 47 published barriers of cleanly laid contacts on III–V crystals, nearly all pure metals and two on an antimony-covered face, it was 0.30 eV off (root mean square), and 0.19 eV too low on average. The difference between two contacts on one crystal was 0.22 eV off, which is worse than the 0.17 eV of predicting none, though the difference between two semiconductors under one metal did beat that. These compounds, the ordered alloys and interface energies are unchecked. So these values are this method's, and aren't known to be a real contact's.", "properties": {}}, "notes": ["arsenic's chemical potential is against its layers as r²SCAN relaxed them, which lie much further apart than in grey arsenic", "every interface is clean and at 0 K; the search lets the outer 3 to 4 Å of each crystal mix, which for a reactive metal can take up most or all of the contact, as that may be only 11 Å thick", "the search is short and can miss the lowest arrangement, and the barriers have no image lowering or band bending", "the k-mesh is shifted to leave out the zone's centre, so states at a band's very edge aren't sampled; a negative barrier means that the Fermi level lies in the band, and its size is rough", "VASP supplied the band edges' small steps from the k-mesh to the true extrema, and the spin–orbit shift"], "caution": "Some of these results are doubtful; see the notes after them.", "electron_barrier_eV": 0.28, "hole_barrier_eV": 0.94, "hse06_band_gap_eV": 1.23, "interface_energy_J_per_m2": 0.39, "interface_energy_with_no_reservoir_J_per_m2": 1.25, "values_are": "means over the cells", "cells_without_a_result": 0, "barrier_standard_error_eV": 0.08, "barrier_standard_error_is": "from the 0.14 eV by which such a contact's cells usually scatter", "chemical_potentials_against_the_elements_eV": {"Ga": -0.45, "As": -0.45, "Nb": -0.42, "Al": -0.83, "C": -0.83}, "cells": [{"contact_face": "(0001)", "contact_strains_percent": [5.4, 3.3], "area_angstrom2": 91.0, "formula": "C40Al30As59Ga56Nb80", "electron_barrier_eV": 0.36, "hole_barrier_eV": 0.87, "interface_energy_J_per_m2": 0.33, "k_mesh": [6, 2, 1], "largest_force_eV_per_angstrom": 0.088, "relaxation_settled": true, "thickest_mixed_layer_angstrom": 0.0, "contact_atoms": 150, "contact_atoms_over_3.6_angstrom_from_the_semiconductors": 125, "structure_from_the_learned_potential": {"lattice_angstrom": [[0.0, 5.671, 0.0], [-16.039, 0.0, 0.0], [5.199, 0.01, 52.972]], "species": ["Nb", "Nb", "Nb", "Nb", "Nb", "Nb", "Nb", "Nb", "Nb", "Nb", "C", "C", "C", "C", "C", "C", "C", "C", "C", "C", "Nb", "Nb", "Nb", "Nb", "Nb", "Nb", "Nb", "Nb", "Nb", "Nb", "As", "As", "As", "As", "As", "Ga", "Ga", "Ga", "Ga", "Ga", "As", "As", "Ga", "Ga", "Ga", "As", "As", "As", "As", "As", "Ga", "As", "Ga", "Ga", "Ga", "Ga", "Ga", "Ga", "Ga", "As", "As", "As", "As", "Ga", "As", "Ga", "As", "Ga", "As", "Ga", "As", "Ga", "As", "Ga", "As", "Ga", "As", "Ga", "As", "Ga", "As", "Ga", "As", "Ga", "As", "Ga", "As", "Ga", "As", "Ga", "As", "Ga", "As", "Ga", "As", "Ga", "As", "Ga", "As", "Ga", "As", "Ga", "As", "Ga", "As", "Ga", "As", "Ga", "As", "Ga", "As", "Ga", "As", "Ga", "As", "Ga", "As", "Ga", "As", "As", "As", "As", "Ga", "Ga", "As", "Ga", "Ga", "Ga", "Ga", "Ga", "As", "As", "As", "As", "Ga", "Ga", "Ga", "Ga", "Ga", "As", "As", "As", "As", "As", "As", "Nb", "Nb", "Nb", "Nb", "Nb", "Nb", "Nb", "Nb", "Nb", "Nb", "C", "C", "C", "C", "C", "C", "C", "C", "C", "C", "Nb", "Nb", "Nb", "Nb", "Nb", "Nb", "Nb", "Nb", "Nb", "Nb", "Al", "Al", "Al", "Al", "Al", "Al", "Al", "Al", "Al", "Al", "Nb", "Nb", "Nb", "Nb", "Nb", "Nb", "Nb", "Nb", "Nb", "Nb", "C", "C", "C", "C", "C", "C", "C", "C", "C", "C", "Nb", "Nb", "Nb", "Nb", "Nb", "Nb", "Nb", "Nb", "Nb", "Nb", "Al", "Al", "Al", "Al", "Al", "Al", "Al", "Al", "Al", "Al", "Nb", "Nb", "Nb", "Nb", "Nb", "Nb", "Nb", "Nb", "Nb", "Nb", "C", "C", "C", "C", "C", "C", "C", "C", "C", "C", "Nb", "Nb", "Nb", "Nb", "Nb", "Nb", "Nb", "Nb", "Nb", "Nb", "Al", "Al", "Al", "Al", "Al", "Al", "Al", "Al", "Al", "Al"], "cartesian_positions_angstrom": [[-0.359, 2.006, -18.738], [-3.64, 2.006, -18.739], [-1.999, 4.814, -18.733], [-14.779, 4.811, -18.642], [-5.258, 4.811, -18.642], [-13.202, 1.992, -18.56], [-6.836, 1.991, -18.56], [-11.605, 4.819, -18.503], [-8.432, 4.818, -18.503], [-10.019, 1.988, -18.492], [-1.998, 1.078, -17.615], [-0.4, 3.86, -17.565], [-3.599, 3.859, -17.565], [-14.844, 1.059, -17.471], [-5.192, 1.058, -17.47], [-13.24, 3.867, -17.379], [-6.799, 3.866, -17.378], [-11.638, 1.041, -17.316], [-8.398, 1.04, -17.316], [-10.019, 3.855, -17.299], [-0.431, 5.772, -16.461], [-3.563, 5.773, -16.462], [-1.998, 2.853, -16.396], [-14.912, 2.928, -16.257], [-5.121, 2.929, -16.258], [-13.298, 5.773, -16.217], [-6.733, 5.773, -16.214], [-10.015, 5.775, -16.143], [-11.664, 2.906, -16.129], [-8.369, 2.905, -16.129], [-0.534, 1.799, -14.407], [-3.459, 1.801, -14.408], [-13.41, 1.921, -14.267], [-6.62, 1.924, -14.267], [-10.016, 1.961, -14.228], [-4.757, 5.021, -14.215], [-15.286, 5.014, -14.215], [-11.724, 5.038, -14.117], [-8.319, 5.036, -14.118], [-1.998, 2.766, -12.287], [-4.098, 4.204, -12.033], [-15.934, 4.201, -12.031], [-13.915, 2.805, -11.962], [-6.118, 2.807, -11.963], [-10.016, 2.817, -11.894], [-11.962, 4.274, -11.87], [-8.071, 4.275, -11.87], [-2.0, 1.406, -10.187], [-14.012, 1.386, -10.005], [-6.027, 1.387, -10.006], [-16.025, 5.667, -10.078], [-10.02, 1.399, -9.946], [-4.014, 5.667, -10.078], [-12.011, 5.692, -9.911], [-8.027, 5.692, -9.911], [-2.002, 2.8, -8.082], [-14.062, 2.84, -8.009], [-5.981, 2.84, -8.01], [-10.021, 2.85, -7.976], [-0.018, 4.259, -8.051], [-3.986, 4.259, -8.05], [-12.037, 4.226, -7.979], [-8.006, 4.226, -7.979], [-12.029, 0.0, -6.015], [-14.034, 1.418, -6.015], [-8.019, 0.0, -6.015], [-10.024, 1.418, -6.015], [-4.01, 0.0, -6.015], [-6.015, 1.418, -6.015], [0.0, 0.0, -6.015], [-2.005, 1.418, -6.015], [-10.024, 2.835, -4.01], [-12.029, 4.253, -4.01], [-6.015, 2.835, -4.01], [-8.019, 4.253, -4.01], [-2.005, 2.835, -4.01], [-4.01, 4.253, -4.01], [-14.034, 2.835, -4.01], [0.0, 4.253, -4.01], [-8.019, 0.0, -2.005], [-10.024, 1.418, -2.005], [-4.01, 0.0, -2.005], [-6.015, 1.418, -2.005], [0.0, 0.0, -2.005], [-2.005, 1.418, -2.005], [-12.029, 0.0, -2.005], [-14.034, 1.418, -2.005], [-6.015, 2.835, 0.0], [-8.019, 4.253, 0.0], [-2.005, 2.835, 0.0], [-4.01, 4.253, 0.0], [-14.034, 2.835, 0.0], [0.0, 4.253, 0.0], [-10.024, 2.835, 0.0], [-12.029, 4.253, 0.0], [-4.01, 0.0, 2.005], [-6.015, 1.418, 2.005], [0.0, 0.0, 2.005], [-2.005, 1.418, 2.005], [-12.029, 0.0, 2.005], [-14.034, 1.418, 2.005], [-8.019, 0.0, 2.005], [-10.024, 1.418, 2.005], [-2.005, 2.835, 4.01], [-4.01, 4.253, 4.01], [-14.034, 2.835, 4.01], [0.0, 4.253, 4.01], [-10.024, 2.835, 4.01], [-12.029, 4.253, 4.01], [-6.015, 2.835, 4.01], [-8.019, 4.253, 4.01], [0.0, 0.0, 6.015], [-2.005, 1.418, 6.015], [-12.029, 0.0, 6.015], [-14.034, 1.418, 6.015], [-8.019, 0.0, 6.015], [-10.024, 1.418, 6.015], [-4.01, 0.0, 6.015], [-6.015, 1.418, 6.015], [-16.041, 4.244, 7.982], [-3.992, 4.218, 7.997], [-12.051, 4.218, 7.997], [-14.053, 2.872, 7.934], [-1.99, 2.874, 7.933], [-8.022, 4.298, 8.177], [-10.016, 2.847, 8.042], [-6.027, 2.846, 8.044], [-12.182, 5.646, 9.938], [-3.859, 5.646, 9.939], [-16.04, 5.664, 9.925], [-14.114, 1.455, 9.889], [-1.927, 1.455, 9.888], [-10.208, 1.381, 10.007], [-5.835, 1.379, 10.008], [-8.025, 5.705, 10.351], [-1.717, 2.211, 12.139], [-14.331, 2.213, 12.139], [-10.928, 2.241, 12.171], [-5.113, 2.249, 12.168], [-16.042, 4.799, 12.253], [-3.324, 4.788, 12.278], [-12.717, 4.791, 12.278], [-9.615, 4.729, 12.394], [-6.419, 4.728, 12.394], [-8.019, 1.94, 12.526], [-14.404, 5.763, 14.154], [-1.634, 5.764, 14.156], [-16.039, 2.958, 14.164], [-12.761, 2.957, 14.221], [-3.278, 2.956, 14.223], [-4.844, 5.761, 14.277], [-11.194, 5.762, 14.276], [-8.018, 5.74, 14.353], [-6.474, 2.934, 14.381], [-9.564, 2.932, 14.381], [-16.041, 1.045, 15.33], [-14.425, 3.893, 15.341], [-1.617, 3.893, 15.342], [-12.834, 1.054, 15.4], [-3.208, 1.055, 15.402], [-4.812, 3.91, 15.474], [-11.23, 3.91, 15.473], [-6.413, 1.03, 15.532], [-9.629, 1.03, 15.53], [-8.02, 3.878, 15.586], [-14.451, 2.004, 16.525], [-1.588, 2.004, 16.527], [-16.04, 4.842, 16.52], [-3.174, 4.842, 16.585], [-12.867, 4.842, 16.584], [-4.776, 1.998, 16.632], [-11.264, 1.998, 16.631], [-6.392, 4.831, 16.704], [-9.649, 4.832, 16.702], [-8.02, 1.963, 16.72], [-8.027, 5.771, 18.831], [-6.358, 2.926, 18.819], [-11.322, 5.802, 18.798], [-9.692, 2.927, 18.817], [-14.485, 5.805, 18.758], [-12.911, 2.95, 18.775], [-1.566, 5.804, 18.76], [-16.045, 2.953, 18.752], [-4.728, 5.8, 18.801], [-3.139, 2.949, 18.778], [-8.027, 1.998, 20.942], [-6.404, 4.83, 20.944], [-11.259, 1.999, 20.962], [-9.648, 4.832, 20.944], [-14.454, 1.998, 20.97], [-12.86, 4.834, 20.964], [-1.594, 1.996, 20.972], [-16.043, 4.832, 20.97], [-4.792, 1.995, 20.964], [-3.188, 4.83, 20.966], [-9.639, 1.054, 22.123], [-8.028, 3.891, 22.116], [-12.851, 1.05, 22.146], [-11.248, 3.89, 22.134], [-16.042, 1.045, 22.157], [-14.448, 3.884, 22.153], [-3.198, 1.045, 22.148], [-1.599, 3.881, 22.154], [-6.416, 1.051, 22.122], [-4.805, 3.886, 22.134], [-8.028, 5.775, 23.295], [-6.423, 2.939, 23.299], [-11.237, 5.776, 23.313], [-9.632, 2.942, 23.301], [-14.44, 5.773, 23.332], [-12.84, 2.94, 23.323], [-1.602, 5.77, 23.333], [-16.04, 2.936, 23.334], [-4.815, 5.771, 23.31], [-3.207, 2.935, 23.323], [-8.034, 1.983, 25.475], [-6.434, 4.814, 25.471], [-11.233, 1.987, 25.494], [-9.635, 4.821, 25.484], [-14.424, 1.983, 25.504], [-12.828, 4.82, 25.502], [-1.603, 1.98, 25.491], [-16.029, 4.816, 25.5], [-4.83, 1.977, 25.474], [-3.219, 4.813, 25.482], [-8.017, 5.771, 27.648], [-6.416, 2.932, 27.64], [-11.227, 5.778, 27.677], [-9.623, 2.938, 27.662], [-14.437, 5.776, 27.678], [-12.831, 2.941, 27.686], [-1.615, 5.767, 27.648], [-16.044, 2.935, 27.663], [-4.819, 5.766, 27.638], [-3.22, 2.93, 27.639], [-9.611, 1.053, 28.84], [-8.006, 3.881, 28.824], [-12.833, 1.06, 28.864], [-11.219, 3.889, 28.854], [-16.059, 1.049, 28.838], [-14.448, 3.886, 28.854], [-3.227, 1.038, 28.817], [-1.629, 3.877, 28.822], [-6.409, 1.04, 28.819], [-4.818, 3.873, 28.818], [-7.992, 1.991, 30.002], [-6.403, 4.824, 30.005], [-11.206, 1.996, 30.036], [-9.593, 4.831, 30.009], [-14.46, 1.994, 30.035], [-12.833, 4.836, 30.03], [-1.638, 1.988, 29.999], [-16.075, 4.828, 30.007], [-4.816, 1.988, 30.006], [-3.228, 4.823, 30.003], [-7.935, 5.792, 32.205], [-6.38, 2.956, 32.229], [-11.152, 5.752, 32.147], [-9.504, 2.964, 32.169], [-14.527, 5.75, 32.147], [-12.84, 2.957, 32.13], [-1.706, 5.79, 32.203], [-16.176, 2.963, 32.168], [-4.82, 5.778, 32.236], [-3.261, 2.955, 32.229]]}, "structure_relaxed_in_r2scan": {"lattice_angstrom": [[0.0, 5.671, 0.0], [-16.039, 0.0, 0.0], [5.201, -0.007, 52.97]], "species": ["Nb", "Nb", "Nb", "Nb", "Nb", "Nb", "Nb", "Nb", "Nb", "Nb", "C", "C", "C", "C", "C", "C", "C", "C", "C", "C", "Nb", "Nb", "Nb", "Nb", "Nb", "Nb", "Nb", "Nb", "Nb", "Nb", "As", "As", "As", "As", "As", "Ga", "Ga", "Ga", "Ga", "Ga", "As", "As", "Ga", "Ga", "Ga", "As", "As", "As", "As", "As", "Ga", "As", "Ga", "Ga", "Ga", "Ga", "Ga", "Ga", "Ga", "As", "As", "As", "As", "Ga", "As", "Ga", "As", "Ga", "As", "Ga", "As", "Ga", "As", "Ga", "As", "Ga", "As", "Ga", "As", "Ga", "As", "Ga", "As", "Ga", "As", "Ga", "As", "Ga", "As", "Ga", "As", "Ga", "As", "Ga", "As", "Ga", "As", "Ga", "As", "Ga", "As", "Ga", "As", "Ga", "As", "Ga", "As", "Ga", "As", "Ga", "As", "Ga", "As", "Ga", "As", "Ga", "As", "Ga", "As", "As", "As", "As", "Ga", "Ga", "As", "Ga", "Ga", "Ga", "Ga", "Ga", "As", "As", "As", "As", "Ga", "Ga", "Ga", "Ga", "Ga", "As", "As", "As", "As", "As", "As", "Nb", "Nb", "Nb", "Nb", "Nb", "Nb", "Nb", "Nb", "Nb", "Nb", "C", "C", "C", "C", "C", "C", "C", "C", "C", "C", "Nb", "Nb", "Nb", "Nb", "Nb", "Nb", "Nb", "Nb", "Nb", "Nb", "Al", "Al", "Al", "Al", "Al", "Al", "Al", "Al", "Al", "Al", "Nb", "Nb", "Nb", "Nb", "Nb", "Nb", "Nb", "Nb", "Nb", "Nb", "C", "C", "C", "C", "C", "C", "C", "C", "C", "C", "Nb", "Nb", "Nb", "Nb", "Nb", "Nb", "Nb", "Nb", "Nb", "Nb", "Al", "Al", "Al", "Al", "Al", "Al", "Al", "Al", "Al", "Al", "Nb", "Nb", "Nb", "Nb", "Nb", "Nb", "Nb", "Nb", "Nb", "Nb", "C", "C", "C", "C", "C", "C", "C", "C", "C", "C", "Nb", "Nb", "Nb", "Nb", "Nb", "Nb", "Nb", "Nb", "Nb", "Nb", "Al", "Al", "Al", "Al", "Al", "Al", "Al", "Al", "Al", "Al"], "cartesian_positions_angstrom": [[-0.368, 2.021, -18.721], [-3.626, 2.021, -18.722], [-1.996, 4.839, -18.735], [-14.796, 4.817, -18.648], [-5.238, 4.816, -18.649], [-13.203, 1.999, -18.576], [-6.833, 1.998, -18.576], [-11.612, 4.82, -18.519], [-8.423, 4.82, -18.518], [-10.018, 1.997, -18.504], [-1.997, 1.118, -17.596], [-0.392, 3.866, -17.538], [-3.602, 3.867, -17.539], [-14.85, 1.07, -17.466], [-5.184, 1.07, -17.467], [-13.243, 3.881, -17.365], [-6.79, 3.881, -17.366], [-11.637, 1.058, -17.331], [-8.399, 1.058, -17.331], [-10.017, 3.87, -17.293], [-0.449, 5.785, -16.441], [-3.546, 5.785, -16.442], [-1.997, 2.919, -16.36], [-14.89, 2.938, -16.222], [-5.143, 2.938, -16.224], [-13.284, 5.799, -16.212], [-6.749, 5.799, -16.213], [-10.018, 5.795, -16.138], [-11.665, 2.902, -16.095], [-8.37, 2.901, -16.095], [-0.529, 1.801, -14.383], [-3.466, 1.802, -14.383], [-13.398, 1.926, -14.26], [-6.636, 1.927, -14.261], [-10.017, 1.946, -14.228], [-4.804, 4.998, -14.231], [-15.241, 4.994, -14.23], [-11.726, 4.983, -14.144], [-8.314, 4.981, -14.145], [-2.001, 2.784, -12.317], [-4.108, 4.215, -12.041], [-15.931, 4.212, -12.039], [-13.912, 2.804, -11.97], [-6.125, 2.805, -11.97], [-10.019, 2.798, -11.898], [-11.958, 4.267, -11.871], [-8.079, 4.267, -11.872], [-2.002, 1.43, -10.174], [-14.013, 1.388, -9.994], [-6.028, 1.388, -9.994], [-16.03, 5.675, -10.076], [-10.021, 1.393, -9.932], [-4.012, 5.675, -10.076], [-12.014, 5.686, -9.911], [-8.027, 5.686, -9.912], [-2.003, 2.805, -8.084], [-14.061, 2.84, -8.015], [-5.983, 2.84, -8.015], [-10.022, 2.851, -7.982], [-0.019, 4.266, -8.047], [-3.987, 4.266, -8.047], [-12.039, 4.227, -7.974], [-8.006, 4.227, -7.974], [-12.029, 0.0, -6.015], [-14.034, 1.418, -6.015], [-8.019, 0.0, -6.015], [-10.024, 1.418, -6.015], [-4.01, 0.0, -6.015], [-6.015, 1.418, -6.015], [0.0, 0.0, -6.015], [-2.005, 1.418, -6.015], [-10.024, 2.835, -4.01], [-12.029, 4.253, -4.01], [-6.015, 2.835, -4.01], [-8.019, 4.253, -4.01], [-2.005, 2.835, -4.01], [-4.01, 4.253, -4.01], [-14.034, 2.835, -4.01], [0.0, 4.253, -4.01], [-8.019, 0.0, -2.005], [-10.024, 1.418, -2.005], [-4.01, 0.0, -2.005], [-6.015, 1.418, -2.005], [0.0, 0.0, -2.005], [-2.005, 1.418, -2.005], [-12.029, 0.0, -2.005], [-14.034, 1.418, -2.005], [-6.015, 2.835, 0.0], [-8.019, 4.253, 0.0], [-2.005, 2.835, 0.0], [-4.01, 4.253, 0.0], [-14.034, 2.835, 0.0], [0.0, 4.253, 0.0], [-10.024, 2.835, 0.0], [-12.029, 4.253, 0.0], [-4.01, 0.0, 2.005], [-6.015, 1.418, 2.005], [0.0, 0.0, 2.005], [-2.005, 1.418, 2.005], [-12.029, 0.0, 2.005], [-14.034, 1.418, 2.005], [-8.019, 0.0, 2.005], [-10.024, 1.418, 2.005], [-2.005, 2.835, 4.01], [-4.01, 4.253, 4.01], [-14.034, 2.835, 4.01], [0.0, 4.253, 4.01], [-10.024, 2.835, 4.01], [-12.029, 4.253, 4.01], [-6.015, 2.835, 4.01], [-8.019, 4.253, 4.01], [0.0, 0.0, 6.015], [-2.005, 1.418, 6.015], [-12.029, 0.0, 6.015], [-14.034, 1.418, 6.015], [-8.019, 0.0, 6.015], [-10.024, 1.418, 6.015], [-4.01, 0.0, 6.015], [-6.015, 1.418, 6.015], [-16.04, 4.236, 7.97], [-3.99, 4.218, 7.992], [-12.051, 4.218, 7.991], [-14.05, 2.865, 7.943], [-1.991, 2.865, 7.943], [-8.02, 4.31, 8.167], [-10.015, 2.85, 8.043], [-6.026, 2.85, 8.044], [-12.191, 5.632, 9.958], [-3.851, 5.631, 9.959], [-16.04, 5.645, 9.93], [-14.117, 1.446, 9.894], [-1.925, 1.445, 9.894], [-10.206, 1.383, 10.006], [-5.836, 1.382, 10.008], [-8.023, 5.731, 10.37], [-1.711, 2.16, 12.169], [-14.335, 2.162, 12.168], [-10.95, 2.258, 12.168], [-5.092, 2.258, 12.17], [-16.039, 4.794, 12.258], [-3.324, 4.802, 12.286], [-12.717, 4.802, 12.284], [-9.644, 4.716, 12.389], [-6.396, 4.718, 12.391], [-8.02, 1.986, 12.499], [-14.4, 5.751, 14.128], [-1.641, 5.75, 14.13], [-16.04, 2.972, 14.161], [-12.769, 2.974, 14.224], [-3.272, 2.973, 14.225], [-4.841, 5.764, 14.269], [-11.2, 5.765, 14.267], [-8.021, 5.766, 14.299], [-6.47, 2.949, 14.397], [-9.571, 2.949, 14.396], [-16.04, 1.042, 15.318], [-14.431, 3.914, 15.36], [-1.61, 3.914, 15.362], [-12.819, 1.053, 15.394], [-3.222, 1.052, 15.396], [-4.796, 3.921, 15.486], [-11.245, 3.922, 15.484], [-6.42, 1.035, 15.519], [-9.623, 1.035, 15.518], [-8.021, 3.901, 15.564], [-14.448, 2.004, 16.536], [-1.592, 2.003, 16.537], [-16.039, 4.844, 16.548], [-3.167, 4.842, 16.611], [-12.875, 4.844, 16.608], [-4.777, 2.002, 16.654], [-11.265, 2.003, 16.652], [-6.399, 4.835, 16.695], [-9.645, 4.835, 16.694], [-8.022, 1.959, 16.728], [-8.025, 5.759, 18.838], [-6.392, 2.951, 18.818], [-11.275, 5.805, 18.804], [-9.657, 2.952, 18.819], [-14.472, 5.833, 18.763], [-12.895, 2.958, 18.775], [-1.566, 5.832, 18.761], [-16.038, 2.957, 18.744], [-4.771, 5.803, 18.802], [-3.145, 2.955, 18.773], [-8.025, 1.986, 20.946], [-6.406, 4.822, 20.95], [-11.252, 1.988, 20.951], [-9.643, 4.822, 20.955], [-14.45, 1.986, 20.951], [-12.854, 4.821, 20.945], [-1.591, 1.984, 20.947], [-16.039, 4.817, 20.94], [-4.795, 1.986, 20.942], [-3.189, 4.819, 20.937], [-9.635, 1.055, 22.137], [-8.024, 3.889, 22.134], [-12.847, 1.05, 22.145], [-11.246, 3.891, 22.143], [-16.042, 1.044, 22.147], [-14.446, 3.886, 22.147], [-3.197, 1.046, 22.135], [-1.598, 3.885, 22.141], [-6.411, 1.053, 22.131], [-4.8, 3.888, 22.133], [-8.022, 5.79, 23.323], [-6.413, 2.951, 23.322], [-11.239, 5.792, 23.335], [-9.632, 2.955, 23.33], [-14.444, 5.789, 23.34], [-12.842, 2.957, 23.34], [-1.603, 5.786, 23.332], [-16.042, 2.954, 23.34], [-4.806, 5.787, 23.322], [-3.204, 2.951, 23.327], [-8.018, 1.978, 25.478], [-6.413, 4.812, 25.476], [-11.232, 1.981, 25.489], [-9.623, 4.82, 25.484], [-14.441, 1.977, 25.496], [-12.837, 4.82, 25.496], [-1.611, 1.974, 25.488], [-16.049, 4.817, 25.494], [-4.811, 1.973, 25.478], [-3.213, 4.807, 25.483], [-8.012, 5.785, 27.635], [-6.412, 2.949, 27.634], [-11.225, 5.79, 27.645], [-9.615, 2.952, 27.637], [-14.445, 5.788, 27.652], [-12.835, 2.955, 27.648], [-1.618, 5.782, 27.645], [-16.054, 2.949, 27.647], [-4.816, 5.78, 27.638], [-3.219, 2.946, 27.641], [-9.612, 1.055, 28.83], [-8.004, 3.878, 28.828], [-12.834, 1.061, 28.839], [-11.219, 3.888, 28.837], [-16.058, 1.054, 28.838], [-14.45, 3.887, 28.842], [-3.225, 1.039, 28.834], [-1.628, 3.877, 28.835], [-6.408, 1.04, 28.83], [-4.817, 3.872, 28.831], [-7.997, 1.978, 30.024], [-6.404, 4.809, 30.032], [-11.214, 1.99, 30.021], [-9.597, 4.821, 30.017], [-14.453, 1.989, 30.025], [-12.833, 4.828, 30.017], [-1.635, 1.976, 30.03], [-16.072, 4.82, 30.023], [-4.817, 1.973, 30.038], [-3.23, 4.808, 30.034], [-7.955, 5.793, 32.208], [-6.388, 2.963, 32.23], [-11.183, 5.774, 32.143], [-9.548, 2.968, 32.161], [-14.482, 5.773, 32.144], [-12.832, 2.97, 32.121], [-1.68, 5.791, 32.211], [-16.123, 2.966, 32.164], [-4.817, 5.791, 32.244], [-3.247, 2.962, 32.232]]}}, {"contact_face": "(0001)", "contact_strains_percent": [2.8, -3.6], "area_angstrom2": 90.9, "formula": "C44Al33As62Ga60Nb88", "electron_barrier_eV": 0.23, "hole_barrier_eV": 0.99, "interface_energy_J_per_m2": 0.41, "k_mesh": [4, 2, 1], "largest_force_eV_per_angstrom": 0.112, "relaxation_settled": true, "thickest_mixed_layer_angstrom": 0.0, "contact_atoms": 165, "contact_atoms_over_3.6_angstrom_from_the_semiconductors": 131, "structure_from_the_learned_potential": {"lattice_angstrom": [[8.019, 0.0, 0.0], [0.0, 11.341, 0.0], [-3.286, -2.589, 56.299]], "species": ["Nb", "Nb", "Nb", "Nb", "Nb", "Nb", "Nb", "Nb", "Nb", "Nb", "Nb", "C", "C", "C", "C", "C", "C", "C", "C", "C", "C", "C", "Nb", "Nb", "Nb", "Nb", "Nb", "Nb", "Nb", "Nb", "Nb", "Nb", "Nb", "As", "As", "As", "As", "Ga", "Ga", "As", "Ga", "Ga", "Ga", "Ga", "Ga", "As", "As", "Ga", "As", "As", "As", "As", "Ga", "Ga", "As", "As", "Ga", "Ga", "Ga", "Ga", "Ga", "Ga", "As", "As", "As", "As", "Ga", "As", "Ga", "As", "Ga", "As", "Ga", "As", "Ga", "As", "Ga", "As", "Ga", "As", "Ga", "As", "Ga", "As", "Ga", "As", "Ga", "As", "Ga", "As", "Ga", "As", "Ga", "As", "Ga", "As", "Ga", "As", "Ga", "As", "Ga", "As", "Ga", "As", "Ga", "As", "Ga", "As", "Ga", "As", "Ga", "As", "Ga", "As", "Ga", "As", "Ga", "As", "Ga", "As", "Ga", "As", "As", "As", "As", "As", "Ga", "Ga", "Ga", "Ga", "Ga", "Ga", "As", "As", "Ga", "Ga", "As", "As", "As", "As", "Ga", "As", "As", "Ga", "Ga", "Ga", "Ga", "Ga", "As", "Ga", "Ga", "As", "As", "As", "As", "Nb", "Nb", "Nb", "Nb", "Nb", "Nb", "Nb", "Nb", "Nb", "Nb", "Nb", "C", "C", "C", "C", "C", "C", "C", "C", "C", "C", "C", "Nb", "Nb", "Nb", "Nb", "Nb", "Nb", "Nb", "Nb", "Nb", "Nb", "Nb", "Al", "Al", "Al", "Al", "Al", "Al", "Al", "Al", "Al", "Al", "Al", "Nb", "Nb", "Nb", "Nb", "Nb", "Nb", "Nb", "Nb", "Nb", "Nb", "Nb", "C", "C", "C", "C", "C", "C", "C", "C", "C", "C", "C", "Nb", "Nb", "Nb", "Nb", "Nb", "Nb", "Nb", "Nb", "Nb", "Nb", "Nb", "Al", "Al", "Al", "Al", "Al", "Al", "Al", "Al", "Al", "Al", "Al", "Nb", "Nb", "Nb", "Nb", "Nb", "Nb", "Nb", "Nb", "Nb", "Nb", "Nb", "C", "C", "C", "C", "C", "C", "C", "C", "C", "C", "C", "Nb", "Nb", "Nb", "Nb", "Nb", "Nb", "Nb", "Nb", "Nb", "Nb", "Nb", "Al", "Al", "Al", "Al", "Al", "Al", "Al", "Al", "Al", "Al", "Al"], "cartesian_positions_angstrom": [[5.911, 5.856, -18.949], [2.989, 4.791, -18.942], [0.107, 3.762, -18.934], [5.183, 2.725, -18.906], [0.801, 6.907, -18.905], [3.744, 7.924, -18.888], [2.278, 1.716, -18.877], [6.644, 8.969, -18.862], [1.54, 9.982, -18.862], [7.374, 0.678, -18.858], [4.475, 11.026, -18.84], [6.398, 4.102, -17.717], [1.294, 5.138, -17.704], [4.176, 6.179, -17.687], [2.004, 8.238, -17.669], [3.461, 3.062, -17.646], [7.117, 7.26, -17.629], [0.553, 2.08, -17.614], [5.664, 1.035, -17.591], [2.766, 11.363, -17.584], [7.842, 10.31, -17.574], [4.941, 9.308, -17.58], [7.557, 5.467, -16.55], [4.683, 4.491, -16.531], [2.439, 6.504, -16.434], [5.419, 7.524, -16.415], [3.192, 9.593, -16.414], [6.832, 2.42, -16.411], [1.057, 0.39, -16.401], [1.782, 3.438, -16.335], [0.335, 8.619, -16.299], [3.955, 1.392, -16.272], [6.145, 10.656, -16.275], [5.888, 5.659, -14.492], [6.511, 8.681, -14.431], [2.27, 8.091, -14.433], [2.063, 1.69, -14.292], [0.207, 4.429, -14.281], [3.326, 4.843, -14.275], [5.892, 1.425, -14.187], [4.023, 10.932, -14.186], [7.948, 11.037, -14.112], [2.07, 8.634, -12.044], [5.886, 2.724, -12.019], [6.12, 8.748, -11.984], [3.85, 4.118, -12.017], [7.996, 3.995, -11.951], [1.961, 2.607, -11.896], [4.048, 10.045, -11.925], [0.119, 10.101, -11.876], [6.013, 7.07, -10.18], [1.994, 7.087, -10.14], [3.982, 5.668, -10.102], [8.016, 5.657, -10.099], [6.005, 1.415, -9.964], [2.039, 1.352, -9.867], [4.046, 11.341, -9.883], [0.014, 11.397, -9.861], [6.014, 8.431, -8.066], [1.994, 8.465, -8.048], [6.017, 2.872, -7.997], [2.022, 2.893, -7.977], [4.024, 4.302, -8.048], [0.003, 4.288, -8.047], [4.018, 9.85, -7.987], [8.001, 9.868, -7.988], [0.0, 0.0, -6.015], [6.015, 7.088, -6.015], [0.0, 5.671, -6.015], [6.015, 1.418, -6.015], [4.01, 0.0, -6.015], [2.005, 7.088, -6.015], [4.01, 5.671, -6.015], [2.005, 1.418, -6.015], [2.005, 2.835, -4.01], [0.0, 9.924, -4.01], [2.005, 8.506, -4.01], [0.0, 4.253, -4.01], [6.015, 2.835, -4.01], [4.01, 9.924, -4.01], [6.015, 8.506, -4.01], [4.01, 4.253, -4.01], [4.01, 5.671, -2.005], [2.005, 1.418, -2.005], [4.01, 11.341, -2.005], [2.005, 7.088, -2.005], [8.019, 5.671, -2.005], [6.015, 1.418, -2.005], [8.019, 11.341, -2.005], [6.015, 7.088, -2.005], [6.015, 8.506, 0.0], [4.01, 4.253, 0.0], [6.015, 2.835, 0.0], [4.01, 9.924, 0.0], [2.005, 8.506, 0.0], [0.0, 4.253, 0.0], [2.005, 2.835, 0.0], [0.0, 9.924, 0.0], [0.0, 0.0, 2.005], [6.015, 7.088, 2.005], [0.0, 5.671, 2.005], [6.015, 1.418, 2.005], [4.01, 0.0, 2.005], [2.005, 7.088, 2.005], [4.01, 5.671, 2.005], [2.005, 1.418, 2.005], [2.005, 2.835, 4.01], [0.0, 9.924, 4.01], [2.005, 8.506, 4.01], [0.0, 4.253, 4.01], [6.015, 2.835, 4.01], [4.01, 9.924, 4.01], [6.015, 8.506, 4.01], [4.01, 4.253, 4.01], [4.01, 5.671, 6.015], [2.005, 1.418, 6.015], [4.01, 0.0, 6.015], [2.005, 7.088, 6.015], [0.0, 5.671, 6.015], [6.015, 1.418, 6.015], [0.0, 0.0, 6.015], [6.015, 7.088, 6.015], [3.988, 4.197, 7.986], [0.005, 4.178, 7.985], [4.008, 9.955, 8.044], [0.01, 9.968, 8.045], [6.027, 8.561, 7.978], [2.003, 8.54, 7.999], [6.0, 2.794, 8.047], [2.001, 2.76, 8.065], [4.015, 5.726, 9.86], [0.029, 5.667, 9.884], [6.043, 7.019, 9.87], [1.987, 7.084, 9.969], [3.998, 11.326, 10.094], [7.986, 11.332, 10.1], [5.997, 1.41, 10.134], [1.994, 1.396, 10.178], [4.119, 4.419, 11.872], [0.027, 4.364, 11.927], [5.971, 8.276, 11.898], [3.984, 9.662, 11.949], [7.858, 9.788, 12.025], [2.098, 3.069, 11.988], [1.875, 8.391, 12.028], [6.068, 2.954, 12.039], [3.941, 5.343, 14.111], [0.002, 5.249, 14.186], [1.873, 7.076, 14.187], [7.317, 10.544, 14.274], [4.231, 10.095, 14.279], [6.056, 7.357, 14.291], [6.256, 2.393, 14.425], [2.485, 2.994, 14.431], [1.884, 11.308, 14.49], [7.956, 7.05, 16.268], [2.127, 4.973, 16.268], [4.336, 2.934, 16.292], [5.783, 9.096, 16.333], [5.06, 6.046, 16.395], [2.817, 8.077, 16.405], [7.197, 3.903, 16.407], [1.401, 1.835, 16.412], [6.441, 0.818, 16.429], [0.664, 10.147, 16.524], [3.54, 11.122, 16.549], [0.924, 3.622, 17.579], [3.824, 4.627, 17.576], [6.769, 5.676, 17.582], [1.648, 6.692, 17.59], [4.556, 7.735, 17.614], [3.099, 1.574, 17.633], [7.465, 8.72, 17.646], [6.006, 2.553, 17.668], [0.158, 0.492, 17.689], [5.296, 10.795, 17.706], [2.379, 9.759, 17.717], [0.46, 5.34, 18.834], [3.358, 6.335, 18.855], [5.544, 4.297, 18.855], [2.628, 3.285, 18.858], [6.282, 7.37, 18.874], [7.747, 2.237, 18.885], [4.806, 1.221, 18.903], [1.167, 8.381, 18.901], [4.11, 9.417, 18.929], [6.991, 10.446, 18.937], [1.894, 11.511, 18.947], [6.543, 0.877, 21.144], [3.634, 11.171, 21.154], [0.707, 10.114, 21.155], [7.267, 3.971, 21.126], [4.344, 2.947, 21.135], [1.441, 1.927, 21.144], [7.986, 7.014, 21.139], [5.071, 6.005, 21.132], [2.156, 4.988, 21.131], [5.813, 9.069, 21.158], [2.885, 8.038, 21.145], [4.822, 1.203, 23.39], [1.905, 11.51, 23.391], [7.008, 10.476, 23.391], [5.55, 4.293, 23.395], [2.635, 3.266, 23.396], [7.737, 2.236, 23.391], [6.279, 7.376, 23.399], [3.363, 6.348, 23.399], [0.446, 5.32, 23.399], [4.092, 9.44, 23.392], [1.176, 8.407, 23.395], [6.021, 2.57, 24.645], [3.105, 1.539, 24.642], [0.188, 0.508, 24.64], [6.75, 5.659, 24.653], [3.835, 4.63, 24.652], [0.918, 3.599, 24.65], [7.479, 8.754, 24.644], [4.562, 7.722, 24.648], [1.647, 6.691, 24.652], [5.291, 10.817, 24.639], [2.375, 9.786, 24.641], [6.495, 0.847, 25.89], [3.579, 11.158, 25.89], [0.662, 10.127, 25.891], [7.223, 3.938, 25.897], [4.308, 2.907, 25.894], [1.391, 1.877, 25.893], [7.952, 7.034, 25.897], [5.036, 6.002, 25.898], [2.12, 4.97, 25.899], [5.765, 9.097, 25.893], [2.849, 8.066, 25.895], [4.776, 1.182, 28.144], [1.86, 11.494, 28.144], [6.963, 10.465, 28.143], [5.504, 4.271, 28.147], [2.588, 3.241, 28.146], [7.692, 2.211, 28.146], [6.232, 7.369, 28.145], [3.316, 6.336, 28.146], [0.4, 5.303, 28.146], [4.046, 9.434, 28.143], [1.129, 8.402, 28.144], [6.489, 0.843, 30.397], [3.572, 11.154, 30.395], [0.656, 10.123, 30.393], [7.218, 3.934, 30.399], [4.302, 2.903, 30.399], [1.386, 1.873, 30.399], [7.947, 7.027, 30.392], [5.031, 5.996, 30.394], [2.115, 4.964, 30.396], [5.76, 9.091, 30.391], [2.844, 8.06, 30.391], [6.016, 2.565, 31.654], [3.1, 1.534, 31.653], [0.185, 0.503, 31.649], [6.747, 5.659, 31.646], [3.83, 4.628, 31.65], [0.914, 3.597, 31.653], [7.475, 8.749, 31.64], [4.561, 7.72, 31.64], [1.643, 6.689, 31.642], [5.288, 10.812, 31.646], [2.372, 9.78, 31.642], [4.817, 1.187, 32.898], [1.901, 11.495, 32.896], [7.005, 10.464, 32.891], [5.548, 4.291, 32.899], [2.631, 3.257, 32.899], [7.734, 2.223, 32.898], [6.276, 7.381, 32.894], [3.36, 6.354, 32.892], [0.444, 5.324, 32.898], [4.089, 9.436, 32.891], [1.172, 8.408, 32.89], [6.541, 0.82, 35.133], [3.613, 11.129, 35.145], [0.694, 10.106, 35.15], [7.27, 3.97, 35.145], [4.363, 2.922, 35.134], [1.434, 1.865, 35.134], [7.995, 7.063, 35.161], [5.071, 6.038, 35.153], [2.169, 5.02, 35.144], [5.799, 9.099, 35.156], [2.884, 8.079, 35.158]]}, "structure_relaxed_in_r2scan": {"lattice_angstrom": [[8.019, 0.0, 0.0], [0.0, 11.341, 0.0], [-3.298, -2.597, 56.307]], "species": ["Nb", "Nb", "Nb", "Nb", "Nb", "Nb", "Nb", "Nb", "Nb", "Nb", "Nb", "C", "C", "C", "C", "C", "C", "C", "C", "C", "C", "C", "Nb", "Nb", "Nb", "Nb", "Nb", "Nb", "Nb", "Nb", "Nb", "Nb", "Nb", "As", "As", "As", "As", "Ga", "Ga", "As", "Ga", "Ga", "Ga", "Ga", "Ga", "As", "As", "Ga", "As", "As", "As", "As", "Ga", "Ga", "As", "As", "Ga", "Ga", "Ga", "Ga", "Ga", "Ga", "As", "As", "As", "As", "Ga", "As", "Ga", "As", "Ga", "As", "Ga", "As", "Ga", "As", "Ga", "As", "Ga", "As", "Ga", "As", "Ga", "As", "Ga", "As", "Ga", "As", "Ga", "As", "Ga", "As", "Ga", "As", "Ga", "As", "Ga", "As", "Ga", "As", "Ga", "As", "Ga", "As", "Ga", "As", "Ga", "As", "Ga", "As", "Ga", "As", "Ga", "As", "Ga", "As", "Ga", "As", "Ga", "As", "Ga", "As", "As", "As", "As", "As", "Ga", "Ga", "Ga", "Ga", "Ga", "Ga", "As", "As", "Ga", "Ga", "As", "As", "As", "As", "Ga", "As", "As", "Ga", "Ga", "Ga", "Ga", "Ga", "As", "Ga", "Ga", "As", "As", "As", "As", "Nb", "Nb", "Nb", "Nb", "Nb", "Nb", "Nb", "Nb", "Nb", "Nb", "Nb", "C", "C", "C", "C", "C", "C", "C", "C", "C", "C", "C", "Nb", "Nb", "Nb", "Nb", "Nb", "Nb", "Nb", "Nb", "Nb", "Nb", "Nb", "Al", "Al", "Al", "Al", "Al", "Al", "Al", "Al", "Al", "Al", "Al", "Nb", "Nb", "Nb", "Nb", "Nb", "Nb", "Nb", "Nb", "Nb", "Nb", "Nb", "C", "C", "C", "C", "C", "C", "C", "C", "C", "C", "C", "Nb", "Nb", "Nb", "Nb", "Nb", "Nb", "Nb", "Nb", "Nb", "Nb", "Nb", "Al", "Al", "Al", "Al", "Al", "Al", "Al", "Al", "Al", "Al", "Al", "Nb", "Nb", "Nb", "Nb", "Nb", "Nb", "Nb", "Nb", "Nb", "Nb", "Nb", "C", "C", "C", "C", "C", "C", "C", "C", "C", "C", "C", "Nb", "Nb", "Nb", "Nb", "Nb", "Nb", "Nb", "Nb", "Nb", "Nb", "Nb", "Al", "Al", "Al", "Al", "Al", "Al", "Al", "Al", "Al", "Al", "Al"], "cartesian_positions_angstrom": [[5.923, 5.858, -18.983], [3.004, 4.811, -18.951], [0.123, 3.78, -18.943], [5.188, 2.746, -18.912], [0.818, 6.914, -18.922], [3.751, 7.928, -18.911], [2.293, 1.728, -18.893], [6.655, 8.988, -18.886], [1.563, 9.996, -18.877], [7.396, 0.694, -18.876], [4.48, 11.032, -18.842], [6.41, 4.118, -17.722], [1.306, 5.144, -17.702], [4.187, 6.177, -17.701], [2.001, 8.234, -17.678], [3.478, 3.081, -17.657], [7.118, 7.255, -17.686], [0.577, 2.083, -17.642], [5.674, 1.044, -17.617], [2.771, 11.357, -17.584], [7.854, 10.322, -17.601], [4.951, 9.323, -17.603], [7.565, 5.482, -16.547], [4.681, 4.499, -16.514], [2.436, 6.528, -16.414], [5.426, 7.522, -16.474], [3.204, 9.565, -16.399], [6.859, 2.418, -16.432], [1.054, 0.386, -16.407], [1.799, 3.442, -16.337], [0.312, 8.616, -16.329], [3.958, 1.418, -16.29], [6.163, 10.669, -16.286], [5.896, 5.673, -14.466], [6.455, 8.611, -14.428], [2.245, 8.089, -14.391], [1.974, 1.735, -14.31], [0.349, 4.536, -14.288], [3.272, 4.822, -14.299], [5.907, 1.437, -14.204], [4.045, 10.925, -14.197], [7.935, 10.965, -14.123], [2.063, 8.641, -12.021], [5.864, 2.734, -12.055], [6.105, 8.715, -11.987], [3.826, 4.129, -12.02], [7.981, 4.006, -11.974], [1.942, 2.59, -11.911], [4.053, 10.05, -11.92], [0.096, 10.086, -11.862], [5.997, 7.059, -10.153], [1.975, 7.086, -10.114], [3.96, 5.662, -10.097], [8.001, 5.643, -10.112], [5.986, 1.444, -9.96], [2.025, 1.352, -9.858], [4.04, 11.347, -9.883], [-0.017, 11.411, -9.866], [6.005, 8.432, -8.066], [1.982, 8.47, -8.05], [6.01, 2.881, -7.995], [2.014, 2.896, -7.98], [4.015, 4.301, -8.035], [-0.002, 4.29, -8.04], [4.01, 9.853, -7.978], [7.989, 9.876, -7.984], [0.0, 0.0, -6.015], [6.015, 7.088, -6.015], [0.0, 5.671, -6.015], [6.015, 1.418, -6.015], [4.01, 0.0, -6.015], [2.005, 7.088, -6.015], [4.01, 5.671, -6.015], [2.005, 1.418, -6.015], [2.005, 2.835, -4.01], [0.0, 9.924, -4.01], [2.005, 8.506, -4.01], [0.0, 4.253, -4.01], [6.015, 2.835, -4.01], [4.01, 9.924, -4.01], [6.015, 8.506, -4.01], [4.01, 4.253, -4.01], [4.01, 5.671, -2.005], [2.005, 1.418, -2.005], [4.01, 11.341, -2.005], [2.005, 7.088, -2.005], [8.019, 5.671, -2.005], [6.015, 1.418, -2.005], [8.019, 11.341, -2.005], [6.015, 7.088, -2.005], [6.015, 8.506, 0.0], [4.01, 4.253, 0.0], [6.015, 2.835, 0.0], [4.01, 9.924, 0.0], [2.005, 8.506, 0.0], [0.0, 4.253, 0.0], [2.005, 2.835, 0.0], [0.0, 9.924, 0.0], [0.0, 0.0, 2.005], [6.015, 7.088, 2.005], [0.0, 5.671, 2.005], [6.015, 1.418, 2.005], [4.01, 0.0, 2.005], [2.005, 7.088, 2.005], [4.01, 5.671, 2.005], [2.005, 1.418, 2.005], [2.005, 2.835, 4.01], [0.0, 9.924, 4.01], [2.005, 8.506, 4.01], [0.0, 4.253, 4.01], [6.015, 2.835, 4.01], [4.01, 9.924, 4.01], [6.015, 8.506, 4.01], [4.01, 4.253, 4.01], [4.01, 5.671, 6.015], [2.005, 1.418, 6.015], [4.01, 0.0, 6.015], [2.005, 7.088, 6.015], [0.0, 5.671, 6.015], [6.015, 1.418, 6.015], [0.0, 0.0, 6.015], [6.015, 7.088, 6.015], [3.977, 4.204, 7.984], [-0.001, 4.182, 7.978], [4.006, 9.959, 8.039], [0.003, 9.969, 8.034], [6.021, 8.564, 7.981], [1.999, 8.55, 7.996], [5.99, 2.799, 8.05], [1.994, 2.76, 8.066], [3.988, 5.738, 9.866], [0.026, 5.674, 9.883], [6.031, 7.02, 9.857], [1.973, 7.112, 9.961], [3.988, 11.309, 10.11], [7.967, 11.327, 10.097], [5.982, 1.41, 10.111], [1.984, 1.384, 10.152], [4.099, 4.408, 11.86], [0.036, 4.372, 11.918], [5.947, 8.255, 11.911], [3.968, 9.672, 11.972], [7.831, 9.795, 12.021], [2.089, 3.038, 11.986], [1.85, 8.4, 12.058], [6.066, 2.962, 12.018], [3.918, 5.281, 14.122], [0.027, 5.243, 14.195], [1.888, 7.095, 14.202], [7.271, 10.489, 14.298], [4.358, 10.204, 14.286], [5.975, 7.395, 14.308], [6.24, 2.406, 14.388], [2.43, 2.929, 14.427], [1.884, 11.324, 14.464], [7.958, 7.076, 16.287], [2.143, 4.986, 16.283], [4.311, 2.932, 16.326], [5.798, 9.099, 16.334], [5.054, 6.043, 16.404], [2.839, 8.077, 16.429], [7.205, 3.879, 16.396], [1.407, 1.836, 16.472], [6.435, 0.844, 16.41], [0.661, 10.156, 16.512], [3.546, 11.138, 16.547], [0.931, 3.638, 17.6], [3.834, 4.638, 17.598], [6.77, 5.672, 17.58], [1.655, 6.701, 17.614], [4.576, 7.739, 17.638], [3.097, 1.57, 17.686], [7.477, 8.738, 17.654], [6.0, 2.55, 17.675], [0.167, 0.492, 17.701], [5.306, 10.8, 17.701], [2.39, 9.776, 17.721], [0.459, 5.347, 18.838], [3.376, 6.351, 18.873], [5.562, 4.311, 18.874], [2.635, 3.304, 18.882], [6.293, 7.383, 18.89], [7.75, 2.243, 18.908], [4.818, 1.23, 18.92], [1.168, 8.401, 18.91], [4.123, 9.435, 18.94], [7.002, 10.467, 18.948], [1.902, 11.514, 18.981], [6.603, 0.882, 21.155], [3.687, 11.177, 21.166], [0.749, 10.118, 21.17], [7.313, 3.992, 21.136], [4.403, 2.959, 21.148], [1.493, 1.943, 21.157], [8.028, 7.036, 21.148], [5.12, 6.022, 21.143], [2.2, 5.006, 21.139], [5.861, 9.077, 21.165], [2.934, 8.064, 21.151], [4.825, 1.209, 23.398], [1.906, 11.516, 23.392], [7.006, 10.479, 23.398], [5.555, 4.299, 23.402], [2.64, 3.273, 23.404], [7.741, 2.242, 23.397], [6.282, 7.382, 23.405], [3.367, 6.354, 23.402], [0.452, 5.327, 23.406], [4.092, 9.445, 23.398], [1.179, 8.412, 23.401], [6.023, 2.572, 24.65], [3.105, 1.539, 24.646], [0.187, 0.509, 24.643], [6.753, 5.661, 24.658], [3.838, 4.632, 24.656], [0.92, 3.602, 24.654], [7.479, 8.754, 24.65], [4.564, 7.723, 24.654], [1.649, 6.691, 24.658], [5.29, 10.818, 24.646], [2.374, 9.787, 24.646], [6.49, 0.844, 25.898], [3.573, 11.154, 25.897], [0.657, 10.125, 25.899], [7.221, 3.935, 25.904], [4.304, 2.905, 25.902], [1.388, 1.873, 25.898], [7.949, 7.031, 25.907], [5.033, 5.999, 25.906], [2.118, 4.967, 25.906], [5.761, 9.094, 25.901], [2.844, 8.062, 25.903], [4.73, 1.175, 28.15], [1.814, 11.489, 28.149], [6.917, 10.46, 28.148], [5.457, 4.264, 28.153], [2.54, 3.232, 28.152], [7.646, 2.204, 28.151], [6.185, 7.364, 28.15], [3.268, 6.33, 28.152], [0.354, 5.296, 28.152], [4.0, 9.431, 28.148], [1.084, 8.398, 28.149], [6.487, 0.844, 30.4], [3.571, 11.154, 30.399], [0.656, 10.124, 30.395], [7.217, 3.934, 30.402], [4.299, 2.902, 30.404], [1.383, 1.874, 30.403], [7.948, 7.028, 30.395], [5.032, 5.996, 30.397], [2.115, 4.964, 30.402], [5.76, 9.092, 30.395], [2.845, 8.061, 30.394], [6.016, 2.567, 31.655], [3.1, 1.536, 31.656], [0.186, 0.504, 31.652], [6.75, 5.663, 31.649], [3.832, 4.63, 31.654], [0.914, 3.599, 31.658], [7.479, 8.752, 31.643], [4.564, 7.724, 31.644], [1.647, 6.693, 31.646], [5.289, 10.814, 31.648], [2.375, 9.782, 31.644], [4.817, 1.194, 32.904], [1.905, 11.502, 32.901], [7.007, 10.473, 32.897], [5.551, 4.299, 32.902], [2.631, 3.266, 32.909], [7.732, 2.228, 32.904], [6.281, 7.39, 32.899], [3.365, 6.364, 32.896], [0.447, 5.332, 32.903], [4.093, 9.444, 32.9], [1.178, 8.417, 32.895], [6.584, 0.825, 35.138], [3.658, 11.153, 35.151], [0.732, 10.125, 35.155], [7.326, 3.971, 35.147], [4.41, 2.926, 35.136], [1.473, 1.866, 35.132], [8.037, 7.081, 35.165], [5.126, 6.047, 35.154], [2.217, 5.032, 35.144], [5.845, 9.111, 35.16], [2.924, 8.094, 35.163]]}}, {"contact_face": "(0001)", "contact_strains_percent": [5.4, -3.1], "area_angstrom2": 68.2, "formula": "C32Al24As44Ga43Nb64", "electron_barrier_eV": 0.26, "hole_barrier_eV": 0.97, "interface_energy_J_per_m2": 0.43, "rough_electron_barriers_at_the_semiconductors_upper_and_lower_faces_from_the_field_in_its_middle_eV": [0.36, 0.16], "k_mesh": [6, 2, 1], "largest_force_eV_per_angstrom": 0.062, "relaxation_settled": true, "thickest_mixed_layer_angstrom": 0.0, "contact_atoms": 120, "contact_atoms_over_3.6_angstrom_from_the_semiconductors": 102, "structure_from_the_learned_potential": {"lattice_angstrom": [[0.0, 5.671, 0.0], [-12.029, 0.0, 0.0], [-1.603, 0.075, 53.88]], "species": ["Nb", "Nb", "Nb", "Nb", "Nb", "Nb", "Nb", "Nb", "C", "C", "C", "C", "C", "C", "C", "C", "Nb", "Nb", "Nb", "Nb", "Nb", "Nb", "Nb", "Nb", "As", "As", "As", "As", "Ga", "Ga", "Ga", "Ga", "As", "As", "Ga", "Ga", "As", "As", "As", "As", "Ga", "Ga", "Ga", "Ga", "Ga", "Ga", "As", "As", "As", "Ga", "As", "Ga", "As", "Ga", "As", "Ga", "As", "Ga", "As", "Ga", "As", "Ga", "As", "Ga", "As", "Ga", "As", "Ga", "As", "Ga", "As", "Ga", "As", "Ga", "As", "Ga", "As", "Ga", "As", "Ga", "As", "Ga", "As", "Ga", "As", "Ga", "As", "Ga", "As", "Ga", "As", "As", "As", "As", "Ga", "Ga", "Ga", "Ga", "Ga", "As", "As", "As", "Ga", "Ga", "Ga", "Ga", "Ga", "As", "As", "As", "As", "Nb", "Nb", "Nb", "Nb", "Nb", "Nb", "Nb", "Nb", "C", "C", "C", "C", "C", "C", "C", "C", "Nb", "Nb", "Nb", "Nb", "Nb", "Nb", "Nb", "Nb", "Al", "Al", "Al", "Al", "Al", "Al", "Al", "Al", "Nb", "Nb", "Nb", "Nb", "Nb", "Nb", "Nb", "Nb", "C", "C", "C", "C", "C", "C", "C", "C", "Nb", "Nb", "Nb", "Nb", "Nb", "Nb", "Nb", "Nb", "Al", "Al", "Al", "Al", "Al", "Al", "Al", "Al", "Nb", "Nb", "Nb", "Nb", "Nb", "Nb", "Nb", "Nb", "C", "C", "C", "C", "C", "C", "C", "C", "Nb", "Nb", "Nb", "Nb", "Nb", "Nb", "Nb", "Nb", "Al", "Al", "Al", "Al", "Al", "Al", "Al", "Al"], "cartesian_positions_angstrom": [[-6.016, 4.839, -18.822], [-7.549, 2.03, -18.819], [-4.484, 2.031, -18.818], [-9.064, 4.844, -18.757], [-2.97, 4.844, -18.755], [-10.545, 2.029, -18.709], [-1.489, 2.03, -18.709], [-0.003, 4.866, -18.683], [-6.015, 1.097, -17.647], [-7.521, 3.872, -17.608], [-4.514, 3.873, -17.603], [-9.018, 1.071, -17.528], [-3.014, 1.074, -17.526], [-10.529, 3.892, -17.457], [-1.505, 3.892, -17.456], [-0.001, 1.075, -17.431], [-7.481, 5.766, -16.451], [-4.547, 5.766, -16.446], [-6.017, 2.876, -16.38], [-8.971, 2.939, -16.279], [-3.058, 2.938, -16.274], [-10.491, 5.79, -16.241], [-1.535, 5.79, -16.242], [0.0, 2.934, -16.205], [-7.415, 1.766, -14.353], [-4.62, 1.768, -14.352], [-10.417, 1.915, -14.251], [-1.603, 1.916, -14.251], [-8.611, 4.984, -14.205], [-3.405, 4.985, -14.202], [-0.005, 5.029, -14.135], [-6.006, 2.776, -12.2], [-8.075, 4.207, -11.996], [-3.938, 4.208, -11.992], [-10.082, 2.812, -11.924], [-1.936, 2.811, -11.922], [0.006, 4.279, -11.873], [-6.011, 1.405, -10.135], [-10.023, 1.385, -9.982], [-1.999, 1.384, -9.98], [-8.016, 5.67, -10.039], [-4.006, 5.67, -10.037], [0.004, 5.694, -9.909], [-6.013, 2.808, -8.059], [-9.998, 2.846, -8.0], [-2.026, 2.847, -7.999], [-7.998, 4.256, -8.035], [-4.028, 4.255, -8.034], [0.003, 4.222, -7.986], [0.0, 0.0, -6.015], [-2.005, 1.418, -6.015], [-8.019, 0.0, -6.015], [-10.024, 1.418, -6.015], [-4.01, 0.0, -6.015], [-6.015, 1.418, -6.015], [-10.024, 2.835, -4.01], [0.0, 4.253, -4.01], [-6.015, 2.835, -4.01], [-8.019, 4.253, -4.01], [-2.005, 2.835, -4.01], [-4.01, 4.253, -4.01], [-8.019, 0.0, -2.005], [-10.024, 1.418, -2.005], [-4.01, 0.0, -2.005], [-6.015, 1.418, -2.005], [0.0, 0.0, -2.005], [-2.005, 1.418, -2.005], [-6.015, 2.835, 0.0], [-8.019, 4.253, 0.0], [-2.005, 2.835, 0.0], [-4.01, 4.253, 0.0], [-10.024, 2.835, 0.0], [-12.029, 4.253, 0.0], [-4.01, 0.0, 2.005], [-6.015, 1.418, 2.005], [0.0, 0.0, 2.005], [-2.005, 1.418, 2.005], [-8.019, 0.0, 2.005], [-10.024, 1.418, 2.005], [-2.005, 2.835, 4.01], [-4.01, 4.253, 4.01], [-10.024, 2.835, 4.01], [-12.029, 4.253, 4.01], [-6.015, 2.835, 4.01], [-8.019, 4.253, 4.01], [0.0, 0.0, 6.015], [-2.005, 1.418, 6.015], [-8.019, 0.0, 6.015], [-10.024, 1.418, 6.015], [-4.01, 0.0, 6.015], [-6.015, 1.418, 6.015], [-8.014, 4.226, 7.986], [-4.013, 4.224, 8.01], [-0.015, 4.262, 8.081], [-6.014, 2.876, 7.945], [-10.034, 2.861, 8.014], [-2.005, 2.82, 8.04], [-7.939, 5.672, 9.906], [-4.096, 5.672, 9.948], [-6.02, 1.484, 9.924], [-9.902, 1.4, 9.98], [-2.084, 1.354, 10.016], [-11.967, 5.595, 10.181], [-2.781, 2.295, 12.185], [-6.103, 2.243, 12.195], [-10.787, 4.704, 12.265], [-9.328, 2.148, 12.239], [-7.774, 4.839, 12.3], [-4.563, 4.86, 12.324], [-1.582, 4.805, 12.433], [0.001, 2.053, 12.512], [-6.114, 5.842, 14.278], [-7.652, 3.031, 14.296], [-4.567, 3.037, 14.296], [-9.122, 5.821, 14.371], [-3.094, 5.847, 14.363], [-0.104, 5.86, 14.425], [-1.547, 3.025, 14.457], [-10.631, 2.991, 14.51], [-6.108, 3.981, 15.508], [-7.613, 1.133, 15.544], [-4.621, 1.146, 15.54], [-3.113, 3.995, 15.592], [-9.097, 3.988, 15.626], [-1.605, 1.124, 15.649], [-10.609, 1.114, 15.664], [-0.088, 3.977, 15.698], [-6.109, 2.111, 16.754], [-4.626, 4.944, 16.785], [-7.584, 4.936, 16.795], [-3.132, 2.1, 16.808], [-9.077, 2.088, 16.831], [-1.618, 4.931, 16.86], [-10.602, 4.934, 16.872], [-0.096, 2.071, 16.885], [-0.103, 5.898, 19.078], [-10.597, 3.061, 19.071], [-3.139, 5.919, 19.053], [-1.634, 3.062, 19.066], [-6.109, 5.93, 19.04], [-4.63, 3.073, 19.041], [-9.083, 5.913, 19.061], [-7.588, 3.075, 19.049], [-0.1, 2.095, 21.281], [-10.618, 4.93, 21.282], [-3.115, 2.098, 21.286], [-1.61, 4.931, 21.283], [-6.112, 2.102, 21.288], [-4.615, 4.936, 21.285], [-9.111, 2.098, 21.287], [-7.609, 4.935, 21.287], [-1.604, 1.14, 22.51], [-0.099, 3.976, 22.507], [-4.612, 1.139, 22.521], [-3.109, 3.976, 22.516], [-7.614, 1.14, 22.52], [-6.113, 3.976, 22.522], [-10.623, 1.14, 22.509], [-9.117, 3.976, 22.514], [-0.097, 5.852, 23.737], [-10.624, 3.017, 23.738], [-3.104, 5.853, 23.742], [-1.6, 3.017, 23.739], [-6.113, 5.854, 23.746], [-4.609, 3.019, 23.745], [-9.12, 5.853, 23.741], [-7.616, 3.019, 23.744], [-0.096, 2.038, 25.968], [-10.623, 4.874, 25.97], [-3.105, 2.038, 25.97], [-1.6, 4.873, 25.968], [-6.115, 2.039, 25.975], [-4.611, 4.874, 25.973], [-9.121, 2.038, 25.973], [-7.619, 4.874, 25.975], [-0.096, 5.849, 28.198], [-10.621, 3.013, 28.201], [-3.104, 5.85, 28.198], [-1.6, 3.014, 28.197], [-6.112, 5.849, 28.204], [-4.608, 3.013, 28.201], [-9.118, 5.849, 28.205], [-7.615, 3.013, 28.206], [-1.601, 1.134, 29.421], [-0.101, 3.97, 29.423], [-4.605, 1.137, 29.428], [-3.102, 3.97, 29.423], [-7.616, 1.138, 29.438], [-6.11, 3.97, 29.434], [-10.626, 1.137, 29.429], [-9.122, 3.97, 29.435], [-0.104, 2.093, 30.655], [-10.632, 4.927, 30.653], [-3.095, 2.094, 30.655], [-1.6, 4.929, 30.656], [-6.103, 2.09, 30.66], [-4.596, 4.928, 30.652], [-9.126, 2.089, 30.66], [-7.614, 4.926, 30.658], [-0.128, 5.909, 32.901], [-10.673, 3.081, 32.882], [-3.082, 5.908, 32.901], [-1.605, 3.081, 32.911], [-6.081, 5.885, 32.871], [-4.565, 3.081, 32.882], [-9.155, 5.885, 32.871], [-7.618, 3.073, 32.862]]}, "structure_relaxed_in_r2scan": {"lattice_angstrom": [[0.0, 5.671, 0.0], [-12.029, 0.0, 0.0], [-1.603, 0.035, 53.867]], "species": ["Nb", "Nb", "Nb", "Nb", "Nb", "Nb", "Nb", "Nb", "C", "C", "C", "C", "C", "C", "C", "C", "Nb", "Nb", "Nb", "Nb", "Nb", "Nb", "Nb", "Nb", "As", "As", "As", "As", "Ga", "Ga", "Ga", "Ga", "As", "As", "Ga", "Ga", "As", "As", "As", "As", "Ga", "Ga", "Ga", "Ga", "Ga", "Ga", "As", "As", "As", "Ga", "As", "Ga", "As", "Ga", "As", "Ga", "As", "Ga", "As", "Ga", "As", "Ga", "As", "Ga", "As", "Ga", "As", "Ga", "As", "Ga", "As", "Ga", "As", "Ga", "As", "Ga", "As", "Ga", "As", "Ga", "As", "Ga", "As", "Ga", "As", "Ga", "As", "Ga", "As", "Ga", "As", "As", "As", "As", "Ga", "Ga", "Ga", "Ga", "Ga", "As", "As", "As", "Ga", "Ga", "Ga", "Ga", "Ga", "As", "As", "As", "As", "Nb", "Nb", "Nb", "Nb", "Nb", "Nb", "Nb", "Nb", "C", "C", "C", "C", "C", "C", "C", "C", "Nb", "Nb", "Nb", "Nb", "Nb", "Nb", "Nb", "Nb", "Al", "Al", "Al", "Al", "Al", "Al", "Al", "Al", "Nb", "Nb", "Nb", "Nb", "Nb", "Nb", "Nb", "Nb", "C", "C", "C", "C", "C", "C", "C", "C", "Nb", "Nb", "Nb", "Nb", "Nb", "Nb", "Nb", "Nb", "Al", "Al", "Al", "Al", "Al", "Al", "Al", "Al", "Nb", "Nb", "Nb", "Nb", "Nb", "Nb", "Nb", "Nb", "C", "C", "C", "C", "C", "C", "C", "C", "Nb", "Nb", "Nb", "Nb", "Nb", "Nb", "Nb", "Nb", "Al", "Al", "Al", "Al", "Al", "Al", "Al", "Al"], "cartesian_positions_angstrom": [[-6.017, 4.874, -18.853], [-7.547, 2.075, -18.818], [-4.489, 2.075, -18.816], [-9.051, 4.871, -18.785], [-2.986, 4.871, -18.781], [-10.547, 2.067, -18.714], [-1.49, 2.067, -18.712], [-0.004, 4.884, -18.701], [-6.018, 1.139, -17.647], [-7.528, 3.914, -17.6], [-4.509, 3.917, -17.596], [-9.017, 1.111, -17.546], [-3.02, 1.111, -17.542], [-10.526, 3.942, -17.462], [-1.51, 3.941, -17.459], [-0.003, 1.106, -17.448], [-7.49, 5.804, -16.465], [-4.547, 5.807, -16.459], [-6.02, 2.966, -16.363], [-8.989, 2.983, -16.252], [-3.048, 2.984, -16.248], [-10.496, 5.835, -16.246], [-1.538, 5.836, -16.243], [-0.002, 2.971, -16.189], [-7.407, 1.744, -14.318], [-4.64, 1.754, -14.315], [-10.416, 1.936, -14.26], [-1.614, 1.941, -14.26], [-8.573, 4.879, -14.256], [-3.446, 4.887, -14.252], [-0.003, 4.956, -14.183], [-6.002, 2.778, -12.197], [-8.073, 4.2, -11.994], [-3.942, 4.209, -11.99], [-10.083, 2.801, -11.925], [-1.937, 2.804, -11.923], [0.005, 4.274, -11.882], [-6.011, 1.41, -10.113], [-10.024, 1.376, -9.97], [-1.997, 1.378, -9.968], [-8.014, 5.667, -10.037], [-4.007, 5.67, -10.031], [0.003, 5.683, -9.913], [-6.013, 2.808, -8.055], [-10.001, 2.841, -8.003], [-2.023, 2.842, -8.002], [-7.999, 4.253, -8.028], [-4.026, 4.252, -8.027], [0.003, 4.218, -7.979], [0.0, 0.0, -6.015], [-2.005, 1.418, -6.015], [-8.019, 0.0, -6.015], [-10.024, 1.418, -6.015], [-4.01, 0.0, -6.015], [-6.015, 1.418, -6.015], [-10.024, 2.835, -4.01], [0.0, 4.253, -4.01], [-6.015, 2.835, -4.01], [-8.019, 4.253, -4.01], [-2.005, 2.835, -4.01], [-4.01, 4.253, -4.01], [-8.019, 0.0, -2.005], [-10.024, 1.418, -2.005], [-4.01, 0.0, -2.005], [-6.015, 1.418, -2.005], [0.0, 0.0, -2.005], [-2.005, 1.418, -2.005], [-6.015, 2.835, 0.0], [-8.019, 4.253, 0.0], [-2.005, 2.835, 0.0], [-4.01, 4.253, 0.0], [-10.024, 2.835, 0.0], [-12.029, 4.253, 0.0], [-4.01, 0.0, 2.005], [-6.015, 1.418, 2.005], [0.0, 0.0, 2.005], [-2.005, 1.418, 2.005], [-8.019, 0.0, 2.005], [-10.024, 1.418, 2.005], [-2.005, 2.835, 4.01], [-4.01, 4.253, 4.01], [-10.024, 2.835, 4.01], [-12.029, 4.253, 4.01], [-6.015, 2.835, 4.01], [-8.019, 4.253, 4.01], [0.0, 0.0, 6.015], [-2.005, 1.418, 6.015], [-8.019, 0.0, 6.015], [-10.024, 1.418, 6.015], [-4.01, 0.0, 6.015], [-6.015, 1.418, 6.015], [-7.987, 4.24, 7.976], [-3.991, 4.209, 8.001], [0.004, 4.262, 8.044], [-5.997, 2.87, 7.95], [-10.005, 2.883, 7.988], [-1.987, 2.79, 8.08], [-7.927, 5.694, 9.902], [-4.064, 5.64, 9.957], [-5.984, 1.469, 9.921], [-9.864, 1.478, 9.971], [-2.018, 1.293, 10.055], [-11.801, 5.571, 10.144], [-2.83, 2.193, 12.24], [-6.107, 2.156, 12.234], [-10.874, 4.618, 12.246], [-9.253, 2.138, 12.262], [-7.842, 4.918, 12.32], [-4.566, 4.903, 12.354], [-1.655, 4.751, 12.456], [-0.024, 1.99, 12.511], [-6.137, 5.873, 14.279], [-7.664, 3.078, 14.284], [-4.599, 3.065, 14.305], [-9.148, 5.85, 14.383], [-3.125, 5.837, 14.405], [-0.149, 5.839, 14.423], [-1.561, 3.013, 14.477], [-10.642, 2.984, 14.482], [-6.127, 4.006, 15.527], [-7.638, 1.149, 15.551], [-4.642, 1.158, 15.558], [-3.133, 3.987, 15.632], [-9.113, 3.996, 15.628], [-1.626, 1.117, 15.668], [-10.635, 1.121, 15.668], [-0.106, 3.976, 15.701], [-6.142, 2.104, 16.778], [-4.656, 4.937, 16.823], [-7.603, 4.934, 16.819], [-3.144, 2.096, 16.843], [-9.105, 2.102, 16.853], [-1.63, 4.925, 16.899], [-10.624, 4.935, 16.89], [-0.107, 2.077, 16.914], [-0.106, 5.935, 19.086], [-10.603, 3.115, 19.081], [-3.141, 5.967, 19.062], [-1.636, 3.105, 19.079], [-6.13, 5.99, 19.044], [-4.653, 3.121, 19.042], [-9.11, 5.962, 19.06], [-7.604, 3.126, 19.049], [-0.107, 2.083, 21.265], [-10.626, 4.921, 21.272], [-3.124, 2.084, 21.271], [-1.619, 4.92, 21.268], [-6.122, 2.087, 21.273], [-4.625, 4.919, 21.263], [-9.12, 2.084, 21.272], [-7.621, 4.92, 21.267], [-1.613, 1.138, 22.51], [-0.108, 3.973, 22.51], [-4.621, 1.133, 22.516], [-3.118, 3.972, 22.513], [-7.622, 1.134, 22.518], [-6.122, 3.971, 22.517], [-10.63, 1.139, 22.512], [-9.125, 3.972, 22.515], [-0.106, 5.86, 23.757], [-10.632, 3.024, 23.758], [-3.114, 5.857, 23.758], [-1.61, 3.023, 23.755], [-6.121, 5.858, 23.761], [-4.618, 3.023, 23.762], [-9.128, 5.859, 23.76], [-7.624, 3.024, 23.764], [-0.105, 1.987, 25.966], [-10.628, 4.828, 25.968], [-3.11, 1.986, 25.967], [-1.608, 4.824, 25.966], [-6.119, 1.988, 25.972], [-4.618, 4.827, 25.97], [-9.128, 1.988, 25.97], [-7.624, 4.828, 25.972], [-0.105, 5.856, 28.176], [-10.63, 3.023, 28.176], [-3.11, 5.854, 28.177], [-1.607, 3.02, 28.175], [-6.118, 5.858, 28.184], [-4.614, 3.022, 28.177], [-9.126, 5.858, 28.183], [-7.622, 3.024, 28.18], [-1.607, 1.13, 29.418], [-0.107, 3.967, 29.421], [-4.61, 1.134, 29.423], [-3.107, 3.968, 29.421], [-7.622, 1.14, 29.428], [-6.115, 3.97, 29.427], [-10.633, 1.134, 29.423], [-9.129, 3.972, 29.426], [-0.111, 2.079, 30.665], [-10.64, 4.916, 30.67], [-3.103, 2.078, 30.666], [-1.607, 4.914, 30.672], [-6.11, 2.085, 30.666], [-4.603, 4.915, 30.67], [-9.132, 2.085, 30.666], [-7.621, 4.919, 30.67], [-0.128, 5.96, 32.898], [-10.676, 3.112, 32.869], [-3.086, 5.959, 32.899], [-1.607, 3.121, 32.904], [-6.089, 5.945, 32.858], [-4.566, 3.113, 32.87], [-9.152, 5.944, 32.858], [-7.62, 3.117, 32.845]]}}], "notes_on_the_results": {"notes": ["at electron barriers under 0.23 eV the Fermi level is inside r²SCAN's own conduction band, whose electrons may hold the barrier up", "the search could add or remove atoms at the chemical potentials given, as if from a reservoir, and the interface energy includes what that gained; had the two crystals been their only source, with pure elements left over, the same cells would give 1.25 J/m², or less if those elements reacted in turn", "the calculated gap is 0.2 to 0.4 eV narrower than the measured one"]}, "run_times": ["structure search with the learned potential PET-MAD, 3 runs (207 to 287 atoms): 922 to 1,478 s each on 16 vCPUs (AMD EPYC).", "r²SCAN relaxation in our DFT code, 2 runs (265 to 287 atoms): 199 to 740 s each on 60 vCPUs (AMD EPYC).", "r²SCAN single point in our DFT code (265 atoms): 1,004 s on 60 vCPUs (AMD EPYC).", "r²SCAN single point in our DFT code, 2 runs (207 to 287 atoms): 160 to 272 s each on 60 vCPUs (AMD EPYC).", "r²SCAN relaxation in our DFT code (207 atoms): 545 s on 16 vCPUs (AMD EPYC)."]}